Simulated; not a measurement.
{"formula": "BaO", "space_group": "Fm-3m", "property": "the band gap in LAK, TASK, mTASK or HLE17, semilocal stand-ins for a hybrid", "method": {"name": "a meta-GGA made for gaps, starting from the crystal as relaxed in r²SCAN", "program": "VASP 6.6.1", "settings": {"functional": "TASK"}, "run_in": "TASK", "in_general": "Each meta-GGA is self-consistent on the ground state's structure and magnetic order, without spin–orbit coupling. In our tests against measured gaps, mean errors for s–p semiconductors and wide-gap insulators were: TASK +0.1 and −0.5 eV, mTASK +0.4 and +0.5, LAK −0.2 and −2.4, HLE17 −0.3 and −1.7, and r²SCAN −0.6 and −2.5. All were low for oxides with empty d shells, and TASK averaged −0.7 in oxides and fluorides. VASP gives the levels, and our own scripts find the band edges. Any check in GPAW calls Libxc through a wrapper of our own for LAK and HLE17, and makes some of its PAW files afresh."}, "structure": {"cell": {"a": 5.544}, "sites": [["Ba", "4a", 0, 0, 0], ["O", "4b", 0.5, 0.5, 0.5]], "relaxed_in": "r²SCAN", "starting_structure": "a measured one from the Crystallography Open Database"}, "values": {"band_gap_in_TASK_in_eV": 3.41, "excess_of_the_least_direct_gap_over_the_band_gap_in_TASK_in_eV": 0}, "notes_on_the_results": {"notes": ["Band gap in TASK, by VASP, on the structure that r²SCAN gave: 3.41 eV, direct, at X.", "Band gap in r²SCAN itself, by our DFT code in the ground state: 2.38 eV, direct, at X."]}, "run_times": {"this_calculation": ["VASP, TASK ground state and band-edge search (2 atoms, 6×6×6 k-mesh): 39 s on 16 vCPUs (Intel Xeon)."]}}